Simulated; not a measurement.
{"formula": "RhV2Te6", "space_group": "C2/m", "property": "one free layer's structure and bands, and the energy to peel it off the crystal", "method": {"name": "r²SCAN+rVV10", "program": "dft", "known_error": "Layers with moments or a Hubbard U are all but untested against measurement, and in our tests of r²SCAN+rVV10 on others its exfoliation energies lay within the wide scatter of measurements for three crystals and 35% under the one measurement for a fourth, and of gapless layers only graphene has been compared, whose work function it put 0.3 eV too low."}, "notes": ["Energies are for each Å² that the layer has in the crystal.", "The layer's values leave out spin–orbit coupling.", "The free layer keeps the order of spins that it has within the crystal, and no other was tried.", "r²SCAN can give a metal moments that the real one lacks, so the layer's may be false, and so may the bands that it has with them.", "The shortest contact between the crystal's layers is Te–Te.", "The layer was relaxed with about 14 Å of vacuum between its images, keeping its symmetry, and wasn't tested for distortions or unstable vibrations. Its cell is converged to about 0.3% by its stress, with any steps made between relaxations in fixed cells.", "The space group and the ground state are the bulk crystal's, as are the sizes of the errors in the later notes, though their warnings about the method hold for the layer too.", "The remaining notes are on the crystal's structure and ground state.", "r²SCAN+rVV10 can give a metal moments that are too large, or that the real one lacks, and can choose the wrong order."], "structure": {"free_layer": {"layer_group_in_its_standard_setting": "c2/m11", "cell": {"a": 3.725, "b": 18.24, "gamma": 90.0}, "columns": ["element", "x", "y", "height_Å", "moment_within_its_sphere_μB"], "atoms": [["Rh", 0.0, 0.0, 0.0, 0.0], ["Rh", 0.5, 0.5, 0.0, 0.0], ["V", 0.0, 0.3525, -0.072, -1.44], ["V", 0.5, 0.8525, -0.072, 1.44], ["V", 0.0, 0.6475, 0.072, 1.44], ["V", 0.5, 0.1475, 0.072, -1.44], ["Te", 0.0, 0.8903, -1.848, -0.1], ["Te", 0.5, 0.3903, -1.848, 0.1], ["Te", 0.0, 0.548, -1.739, -0.05], ["Te", 0.5, 0.048, -1.739, 0.05], ["Te", 0.0, 0.2199, -1.49, 0.1], ["Te", 0.5, 0.7199, -1.49, -0.1], ["Te", 0.0, 0.7801, 1.49, -0.1], ["Te", 0.5, 0.2801, 1.49, 0.1], ["Te", 0.0, 0.452, 1.739, 0.05], ["Te", 0.5, 0.952, 1.739, -0.05], ["Te", 0.0, 0.1097, 1.848, 0.1], ["Te", 0.5, 0.6097, 1.848, -0.1]], "relaxed_in": "r²SCAN+rVV10"}, "bulk_crystal": {"cell": {"a": 14.173, "b": 3.801, "c": 9.061, "beta": 109.62}, "sites": [["Rh", "2a", 0, 0, 0], ["V", "4i", 0.3598, 0, 0.7072], ["Te", "4i", 0.01, 0, 0.3059], ["Te", "4i", 0.2868, 0, 0.3757], ["Te", "4i", 0.363, 0, 0.9917]], "relaxed_in": "r²SCAN+rVV10", "starting_structure": "a calculated one from the Open Quantum Materials Database"}}, "values": {"exfoliation_energy_meV_per_Å2": 23.6, "exfoliation_energy_meV_per_atom": 94, "layer_band_gap_eV": 0.0, "layer_states_at_fermi_level_per_eV_per_atom": 0.27, "layer_work_function_eV": 4.84, "layer_magnetic_order": "antiferromagnetic", "layer_thickness_between_outermost_nuclei_Å": 3.7, "layer_strain_when_freed_percent": {"least": -3.4, "greatest": -2.0}, "layer_spacing_in_the_crystal_Å": 6.4, "shortest_contact_between_layers_Å": 3.62}, "ground_state": {"method": "r²SCAN+rVV10", "program": "dft", "energy_above_hull_meV_per_atom": 107, "magnetic_order": "antiferromagnetic"}, "notes_on_the_results": {"notes": ["The cell given is the layer's magnetic one, with 2 times the area of its chemical cell."]}, "run_times": {"this_property": ["r²SCAN+rVV10 single point, 13 runs (18 atoms, spin-polarised): from 41 s (45 k-points, cell with vacuum) to 2.2 min (495 k-points) on 16 vCPUs (AMD EPYC), summing to 19 min.", "r²SCAN+rVV10 relaxation in a fixed cell, 7 runs (18 atoms, 45 k-points, spin-polarised, cell with vacuum): from 48 s (4 steps) to 1.8 min (10 steps) on 16 vCPUs, summing to 8.7 min.", "r²SCAN+rVV10 single point with band energies (18 atoms, 45 k-points, bands at 97 k-points, spin-polarised, cell with vacuum): 2.4 min on 16 vCPUs (AMD EPYC).", "Together these used 7.9 vCPU-hours."]}}